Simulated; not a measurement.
{"formula": "NbCoNiPt", "space_group": "Pmmm", "property": "electric field gradients and quadrupole couplings", "method": {"name": "r²SCAN", "program": "our DFT code", "known_error": "These runs use our DFT code's usual PAW data, as the ground state did."}, "notes": ["The gradients are for atoms at rest. Vzz is the tensor's principal value of largest size. A coupling is the size of eQVzz/h, for the isotope's tabulated quadrupole moment Q (Stone, IAEA, INDC(NDS)-0833, 2021).", "Spin–orbit coupling is left out, which can move the gradients at and beside Pt. In our tests it moved some heavy elements' by next to nothing, and Bi's in Bi₂Se₃ by over half.", "We haven't compared a gradient at Pt with measurement, so the known error doesn't cover it.", "The gradients are those of the magnetic state, whose order, uneven filling of the orbitals or slight distortion can give a site a gradient or an asymmetry that the structure's symmetry forbids. Where it makes a site's atoms differ, the largest is given. An NQR line leaves out the hyperfine field of that order, which would split it.", "The remaining notes are on the crystal's structure and ground state.", "r²SCAN puts the magnetic metals Cr, Fe and Co too low in energy beside many of their compounds, so one that has been made can seem unstable, most of all where that element is among its competing phases.", "r²SCAN can give a metal moments that are too large, or that the real one lacks, and can choose the wrong order."], "caution": "Some of these results are doubtful; see the notes after them.", "structure": {"cell": {"a": 3.639, "b": 3.767, "c": 3.879}, "sites": [["Nb", "1a", 0, 0, 0], ["Co", "1f", 0.5, 0.5, 0], ["Ni", "1d", 0.5, 0, 0.5], ["Pt", "1g", 0, 0.5, 0.5]], "relaxed_in": "r²SCAN", "starting_structure": "a calculated one from the Alexandria database"}, "values": {"sites": {"Nb": {"Vzz_1e21_V_per_m2": 1.54, "asymmetry": 0.71, "isotope": "93Nb", "quadrupole_coupling_size_MHz": 11.9, "highest_NQR_line_MHz": 1.9}, "Co": {"Vzz_1e21_V_per_m2": 2.33, "asymmetry": 0.06, "isotope": "59Co", "quadrupole_coupling_size_MHz": 23.7, "highest_NQR_line_MHz": 5.07}, "Ni": {"Vzz_1e21_V_per_m2": 2.21, "asymmetry": 0.78, "isotope": "61Ni", "quadrupole_coupling_size_MHz": 8.65, "highest_NQR_line_MHz": 4.74}, "Pt": {"Vzz_1e21_V_per_m2": 3.38, "asymmetry": 0.01, "Vzz_axis": "along b"}}}, "ground_state": {"method": "r²SCAN", "program": "our DFT code", "energy_above_hull_meV_per_atom": 82, "magnetic_order": "antiferromagnetic"}, "notes_on_the_results": {"notes": ["By Löwdin's projections in our DFT code, Pt's d orbitals hold 8.90 electrons, and dxy + dx²−y² − (dxz + dyz)/2 − dz² is +0.03, with z along the axis of Vzz. These counts move charge from anions to cations, so they compare only between sites with like neighbours, and to about 0.03 electron. A positive imbalance makes Vzz more positive, but uneven p orbitals, which aren't counted, often outweigh it.", "The gradient at Pt is what is left of large parts that cancel.", "The gradient at Ni is less sure than the known error says. In our repeats of gradients over 0.3 × 10²¹ V/m² that passed our other checks, our DFT code's and VASP's sizes differed by over a quarter at 17 of 48 sites of Ni, against 4% of the sites of most other elements.", "At Nb, Co and Ni, a coarser mesh of k-points may change the gradient by up to a quarter, or by 0.04 × 10²¹ V/m² where it is small."]}, "run_times": {"this_property": ["Our DFT code, r²SCAN single point with electric field gradients (8 atoms, 3,630 k-points, spin-polarised): 2.7 min on 16 vCPUs (Intel Xeon).", "Our DFT code, r²SCAN single point with electric field gradients on a coarser k-mesh as a check (8 atoms, 1,728 k-points, spin-polarised): 2.2 min on 16 vCPUs (Intel Xeon).", "Our DFT code, r²SCAN single point (8 atoms, 900 k-points, spin-polarised): 26 s on 16 vCPUs (AMD EPYC).", "Together these used 87 vCPU-minutes."]}}